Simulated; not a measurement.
{"guest": "H", "face": "Rh(110)", "about": "H on the face and between the atoms under it. That bears on whether it gathers at the face of a growing film of Rh, or is buried in it.", "coverage": "1 H atom in the cell, or 1.6 on each nm²", "method": "Plane-wave PAW DFT in VASP 6.6.1, with its usual datasets at 450 eV. rev-vdW-DF2 made the structures, from the proposals of the learned potential PET-MAD. RPBE, BEEF-vdW and r²SCAN+rVV10 are single points on those, with all lengths scaled to each one's own lattice. The face is an ideal one, in a small cell with no other defect, and energies are electronic unless they say otherwise. The slab is Rh48, 9.3 Å thick with its lowest 12 atoms held, in a cell of 0.61 nm² by 22.9 Å. Its k-mesh is 3×3 for structures and 4×4 shifted for energies, which are extrapolated from a Gaussian smearing of 0.2 eV, and have a dipole correction. The slab's runs have no spin, and each state was tested for a magnet from one start in rev-vdW-DF2. Against rev-vdW-DF2's, lengths are +1.2% in RPBE, +1.2% in BEEF-vdW, -0.3% in r²SCAN+rVV10. A depth is measured from the surface that a ball of radius 4 Å traces as it rolls over the film's nuclei. An atom is on the face where that is negative, shallow down to 2.15 Å, and deep from there to 4.3 Å.", "search": "PET-MAD relaxed 224 starts of the atom, on the face and under it, and found 12 minima that leave the other atoms on their sites. DFT relaxed the lowest few of each zone, and also started in up to three shallow holes where PET-MAD has no minimum. A zone's state is the lowest that ended there. Any structure in which whole planes of the film had slid was set aside, even if lower, since these values are for the unfaulted film. PET-MAD then tried 25 bands between near minima, and 48 pushes of the atom. A top is the highest saddle that DFT converged on the lowest route that was found between two states, and was followed down on both sides. A route may begin at any site on the face whose depth is less than −0.8 Å, since moves along the face are taken to be easier. A lower state or route may exist, and a hop this near the face needn't have the bulk's barrier.", "known_errors": ["Our check against measurements, mostly quoted ones, had only lone atoms in pure metals, with no halogen and only two on a lattice site. It added the interstitials' zero-point energies. For the deepest H's energy against the enthalpy of solution in the bulk, in 14 cases (H), rev-vdW-DF2 was off by a mean 0.11 eV (24% of their mean size), and by 21% in the changes between them, which met our mark. The first figure is 42% in RPBE, 52% in BEEF-vdW and 23% in r²SCAN+rVV10. For the face's state against the deepest, beside the enthalpy of segregation, in 15 cases (C, S, Si and H), rev-vdW-DF2 was off by a mean 0.29 eV (23% of their mean size), and by 56% in the changes between them, which missed our mark. The first figure is 25% in RPBE, 25% in BEEF-vdW and 30% in r²SCAN+rVV10. Those on a lattice site were off by 0.70 eV (50%) and 0.75 eV (79%), against measurements that we had marked beforehand as weak.", "For the barriers against measured ones, most of which are of diffusion in the bulk and were set beside the inner hop's, in 15 cases (C, H, N and O), rev-vdW-DF2 was off by a mean 0.24 eV (18% of their mean size), and by 34% in the changes between them, which missed our mark. The first figure is 17% in RPBE, 19% in BEEF-vdW and 19% in r²SCAN+rVV10.", "In random samples, the differences between a case's states and tops moved by a mean 0.01 eV (1% of their mean size) and at most 0.10 eV, in 174 cases, with two more k-points each way in rev-vdW-DF2. Lone atoms' formation energies then moved by a mean 0.01 eV (1% of their mean size) and at most 0.14 eV, in 171 cases. The Bader charges' grid wasn't tested.", "Our DFT code, a second code with its own datasets, differed on the energies between states and tops by a mean 0.02 eV (1% of their mean size) and at most 0.14 eV, in 122 cases, and in r²SCAN+rVV10 by a mean 0.02 eV (1% of their mean size) and at most 0.15 eV, in 122 cases. It didn't repeat the formation energies.", "On lattice sites, a larger slab moved those differences in rev-vdW-DF2 by a mean 0.11 eV (13% of their mean size) and at most 0.53 eV, in 18 cases, and the formation energies by a mean 0.09 eV (5% of their mean size) and at most 0.59 eV, in 20 cases.", "Between the atoms, a larger slab moved those differences in rev-vdW-DF2 by a mean 0.08 eV (4% of their mean size) and at most 0.37 eV, in 9 cases, and the formation energies by a mean 0.05 eV (4% of their mean size) and at most 0.20 eV, in 9 cases.", "With three times the starts, on the same potential, 1 of 119 states and 1 of 15 tops were new or over 0.05 eV lower."], "states": {"on the face": {"formation_energy_eV": {"from": "½ H2, in the gas", "rev-vdW-DF2": -0.41, "RPBE": -0.27, "BEEF-vdW": -0.22, "r²SCAN+rVV10": -0.49, "range": "0.27 eV, 78% of their mean size", "signs": "agree"}, "in_rev-vdW-DF2": {"depth_Å": -1.3, "height_over_the_clean_face's_outermost_atoms_Å": 1.1, "nearest_neighbours_Å": {"Rh": [1.75, 1.75]}, "bader_charge_e": -0.15, "largest_move_of_a_film_atom_Å": 0.06, "strain_energy_of_the_film_without_its_guests_on_the_structures_mesh_eV": 0.04, "wavenumbers_cm-1": "248 1115 1235", "it_and_its_neighbours_Å": "H 0.00 0.00 1.10; Rh -0.45 1.32 0.04; Rh 0.48 -1.31 0.04"}}, "shallow": {"formation_energy_eV": {"from": "½ H2, in the gas", "rev-vdW-DF2": 0.3, "RPBE": 0.36, "BEEF-vdW": 0.42, "r²SCAN+rVV10": 0.23, "range": "0.19 eV, 58% of their mean size", "signs": "agree"}, "energy_over_that_on_the_face_eV": {"rev-vdW-DF2": 0.71, "RPBE": 0.63, "BEEF-vdW": 0.63, "r²SCAN+rVV10": 0.72, "range": "0.09 eV, 13% of their mean size", "signs": "agree"}, "in_rev-vdW-DF2": {"depth_Å": 0.69, "height_over_the_clean_face's_outermost_atoms_Å": -0.98, "nearest_neighbours_Å": {"Rh": [1.78, 1.78, 1.94, 1.95, 2.11, 2.11]}, "bader_charge_e": -0.06, "largest_move_of_a_film_atom_Å": 0.12, "strain_energy_of_the_film_without_its_guests_on_the_structures_mesh_eV": 0.16, "wavenumbers_cm-1": "596 720 976", "it_and_its_neighbours_Å": "H 0.00 0.00 -0.98; Rh -0.48 1.36 0.07; Rh 0.48 -1.36 0.07; Rh 1.82 0.64 -1.21; Rh -1.82 -0.64 -1.21; Rh -0.45 1.29 -2.59; Rh 0.45 -1.29 -2.59"}}, "deep": {"formation_energy_eV": {"from": "½ H2, in the gas", "rev-vdW-DF2": 0.36, "RPBE": 0.42, "BEEF-vdW": 0.48, "r²SCAN+rVV10": 0.3, "range": "0.18 eV, 46% of their mean size", "signs": "agree"}, "energy_over_that_on_the_face_eV": {"rev-vdW-DF2": 0.77, "RPBE": 0.69, "BEEF-vdW": 0.69, "r²SCAN+rVV10": 0.79, "range": "0.10 eV, 14% of their mean size", "signs": "agree"}, "in_rev-vdW-DF2": {"depth_Å": 3.43, "height_over_the_clean_face's_outermost_atoms_Å": -3.88, "nearest_neighbours_Å": {"Rh": [1.92, 1.92, 1.93, 1.94, 1.94, 1.94]}, "bader_charge_e": -0.06, "largest_move_of_a_film_atom_Å": 0.05, "strain_energy_of_the_film_without_its_guests_on_the_structures_mesh_eV": 0.09, "wavenumbers_cm-1": "630 649 660", "it_and_its_neighbours_Å": "H 0.00 0.00 -3.88; Rh 0.46 -1.30 -2.54; Rh -0.45 1.30 -2.54; Rh -1.82 -0.64 -3.94; Rh 0.46 -1.29 -5.25; Rh -0.45 1.30 -5.25; Rh 1.83 0.65 -3.94"}}}, "barriers": {"rates": "By transition-state theory for one atom, at kT/h over the highest in free energy of the top and the two states, with no tunnelling or count of equivalent paths. Only that atom vibrates, harmonically and as in rev-vdW-DF2, with modes under 50 cm⁻¹ raised to that. At a top it has the two modes across its own motion.", "°C": [200, 300, 400], "from the face to the shallow state": {"route": "PET-MAD's route has 1 saddle. DFT tried the tops of 2 routes.", "inward": {"barrier_eV": {"rev-vdW-DF2": 0.75, "RPBE": 0.67, "BEEF-vdW": 0.67, "r²SCAN+rVV10": 0.75, "range": "0.08 eV, 11% of their mean size"}, "rev-vdW-DF2_zero_point_change_to_the_top_eV": 0.01, "rev-vdW-DF2_prefactor_at_300_°C_per_s": "5.3e+12", "log10_rate_constant_per_s": {"rev-vdW-DF2": [4.6, 6.0, 7.0], "RPBE": [5.5, 6.8, 7.7], "BEEF-vdW": [5.5, 6.8, 7.7], "r²SCAN+rVV10": [4.6, 6.0, 7.0], "range": [0.9, 0.8, 0.7]}}, "outward": {"barrier_eV": {"rev-vdW-DF2": 0.04, "RPBE": 0.04, "BEEF-vdW": 0.04, "r²SCAN+rVV10": 0.03, "range": "0.01 eV, of values near zero"}, "rev-vdW-DF2_zero_point_change_to_the_top_eV": 0.03, "rev-vdW-DF2_prefactor_at_300_°C_per_s": "7.6e+12", "log10_rate_constant_per_s": {"rev-vdW-DF2": [12.2, 12.3, 12.4], "RPBE": [12.2, 12.3, 12.4], "BEEF-vdW": [12.1, 12.3, 12.4], "r²SCAN+rVV10": [12.3, 12.4, 12.5], "range": [0.2, 0.1, 0.1]}}, "top_in_rev-vdW-DF2": {"depth_Å": 0.15, "height_over_the_clean_face's_outermost_atoms_Å": -0.59, "nearest_neighbours_Å": {"Rh": [1.7, 1.7, 1.75]}, "bader_charge_e": -0.1, "largest_move_of_a_film_atom_Å": 0.19, "strain_energy_of_the_film_without_its_guests_on_the_structures_mesh_eV": 0.32, "wavenumbers_cm-1": "1271 1473", "it_and_its_neighbours_Å": "H 0.00 0.00 -0.59; Rh -0.90 1.26 0.09; Rh 0.09 -1.55 0.09; Rh 1.53 0.54 -1.24"}, "minima_on_its_two_sides_in_rev-vdW-DF2": {"outer": {"is": "on the face", "depth_Å": -1.14, "eV_against_the_top_on_the_structures_mesh": -0.75}, "inner": {"is": "shallow", "depth_Å": 0.68, "eV_against_the_top_on_the_structures_mesh": -0.04}}}, "from the shallow state to the deep state": {"route": "PET-MAD's route has 2 saddles, of which DFT tried the highest 2. DFT tried the tops of 2 routes.", "inward": {"barrier_eV": {"rev-vdW-DF2": 0.42, "RPBE": 0.4, "BEEF-vdW": 0.4, "r²SCAN+rVV10": 0.43, "range": "0.03 eV, 7% of their mean size"}, "rev-vdW-DF2_zero_point_change_to_the_top_eV": 0.05, "rev-vdW-DF2_prefactor_at_300_°C_per_s": "7.4e+12", "log10_rate_constant_per_s": {"rev-vdW-DF2": [7.8, 8.7, 9.3], "RPBE": [8.0, 8.9, 9.5], "BEEF-vdW": [8.0, 8.8, 9.4], "r²SCAN+rVV10": [7.7, 8.6, 9.3], "range": [0.3, 0.3, 0.2]}}, "outward": {"barrier_eV": {"rev-vdW-DF2": 0.36, "RPBE": 0.34, "BEEF-vdW": 0.34, "r²SCAN+rVV10": 0.36, "range": "0.02 eV, 6% of their mean size"}, "rev-vdW-DF2_zero_point_change_to_the_top_eV": 0.08, "rev-vdW-DF2_prefactor_at_300_°C_per_s": "6.4e+12", "log10_rate_constant_per_s": {"rev-vdW-DF2": [8.1, 8.9, 9.5], "RPBE": [8.4, 9.1, 9.7], "BEEF-vdW": [8.4, 9.1, 9.7], "r²SCAN+rVV10": [8.1, 9.0, 9.5], "range": [0.3, 0.2, 0.2]}}, "top_in_rev-vdW-DF2": {"depth_Å": 2.48, "height_over_the_clean_face's_outermost_atoms_Å": -3.03, "nearest_neighbours_Å": {"Rh": [1.68, 1.68, 1.68]}, "bader_charge_e": -0.1, "largest_move_of_a_film_atom_Å": 0.14, "strain_energy_of_the_film_without_its_guests_on_the_structures_mesh_eV": 0.3, "wavenumbers_cm-1": "1571 1596", "it_and_its_neighbours_Å": "H 0.00 0.00 -3.03; Rh 0.17 1.59 -2.53; Rh 1.14 -1.13 -2.53; Rh -1.29 -0.45 -4.01"}, "minima_on_its_two_sides_in_rev-vdW-DF2": {"outer": {"is": "shallow", "depth_Å": 1.82, "eV_against_the_top_on_the_structures_mesh": -0.21}, "inner": {"is": "deep", "depth_Å": 3.42, "eV_against_the_top_on_the_structures_mesh": -0.36}}}}, "run_times": ["rev-vdW-DF2 single points on a crystal at several volumes in VASP (1 atoms): 361 s on 16 vCPUs (AMD EPYC).", "RPBE single points on a crystal at several volumes in VASP (1 atoms): 28 s on 16 vCPUs (Intel Xeon).", "BEEF-vdW single points on a crystal at several volumes in VASP (1 atoms): 242 s on 16 vCPUs (Intel Xeon).", "r²SCAN+rVV10 single points on a crystal at several volumes in VASP (1 atoms): 82 s on 16 vCPUs (AMD EPYC).", "a search with the learned potential PET-MAD, 6 runs (48 to 49 atoms): 17 to 899 s each on 16 vCPUs (AMD EPYC).", "rev-vdW-DF2 relaxation of a slab in VASP, with the learned potential PET-MAD choosing the steps, 11 runs (48 to 49 atoms): 465 to 2,200 s each on 16 vCPUs (AMD EPYC, Intel Xeon).", "rev-vdW-DF2 single point on a slab in VASP, with Bader's charges by critic2, 8 runs (48 to 49 atoms): 676 to 965 s each on 16 vCPUs (AMD EPYC, Intel Xeon).", "RPBE, BEEF-vdW and r²SCAN+rVV10 single points on a slab in VASP, 6 runs (48 to 49 atoms): 1,880 to 4,331 s each on 16 vCPUs (AMD EPYC).", "rev-vdW-DF2 test for spin in VASP (48 atoms): 7,636 s on 16 vCPUs (Intel Xeon).", "rev-vdW-DF2 test for spin, force constants of a guest, and single point without it in VASP, 5 runs (49 atoms): 6,783 to 11,707 s each on 16 vCPUs (AMD EPYC).", "rev-vdW-DF2 search for a saddle in VASP, with the learned potential PET-MAD choosing the steps, 5 runs (49 atoms): 1,067 to 1,655 s each on 16 vCPUs (AMD EPYC, Intel Xeon).", "rev-vdW-DF2 relaxations from a saddle's two sides in VASP, with the learned potential PET-MAD choosing the steps, 2 runs (49 atoms): 3,291 to 3,711 s each on 16 vCPUs (AMD EPYC, Intel Xeon).", "rev-vdW-DF2 relaxation of a molecule, and its single points in four functionals, in VASP (2 atoms): 132 s on 16 vCPUs (AMD EPYC)."]}